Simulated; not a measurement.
{"title": "HF replacing Cl on (*N)₂(*NH)SiCl, with NH₃ as the proton's relay, on β-Si₃N₄(0001) with 6.0 Cl and 6.0 NH per nm²", "sort": "exchange of an end group", "process": "chemical etching, by neutral molecules or atoms in a vacuum, with no ions, light or solvent", "equation": "(*N)₂(*NH)SiCl + HF(g) + NH₃(g) → (*N)₂(*NH)SiF + HCl(g) + NH₃(g)", "notation": "A star marks an atom that is bound to the rest of the solid, a dot a dangling bond, and (g) one molecule or atom in the gas.", "surface": "β-Si₃N₄(0001) with 6.0 Cl and 6.0 NH per nm².", "molecules": ["HF, hydrogen fluoride", "NH₃, ammonia"], "series": [{"series": "A molecule breaks one of a surface atom's bonds (the etchant: HF; the surface: β-Si₃N₄(0001) with 6.0 Cl and 6.0 NH per nm²; the site: 1; the bond: to Cl; the atom's end groups: Cl; the atom's bonds to the solid: 3)", "what_changes": "the proton's relay", "here": "NH₃"}, {"series": "A molecule breaks one of a surface atom's bonds (the etchant: HF; the proton's relay: NH₃; the atom's end groups: Cl; the atom's bonds to the solid: 3; the kind of bond: an end group's)", "what_changes": "the surface and its site", "here": "β-Si₃N₄(0001) with 6.0 Cl and 6.0 NH per nm²; site 1; (*N)₂(*NH)SiCl; bond to Cl"}], "method": {"slab": "The slab was cut from the bulk crystal, with five atomic planes. Its lowest layers are held at the bulk's places, and their cut bonds are capped with H. Its top was annealed with the learned potential PET-MAD-S 1.6, and r²SCAN+rVV10 then chose among several forms. For this record DFT relaxed all but the 60 held atoms of the slab's 141 (Si₄₅N₆₀H₂₇Cl₉), in a periodic cell of 13.16 by 13.16 Å at 120° (1.50 nm²) that is 25 Å high. The cell's sides and the held atoms' places were set beforehand, with our DFT code, another plane-wave PAW code.", "dft": "Plane-wave PAW DFT in VASP 6.6.1, with a cutoff of 500 eV, the Γ point alone, Gaussian smearing of 0.01 eV and a dipole correction. Each gas is one molecule in a box, at the same cutoff. The PAW datasets are VASP's Cl_h, F_GW_new, H_GW, N_GW_new and Si, whose projectors are applied in real space on slabs. Structures were converged on r²SCAN+rVV10's own forces, to 0.03 eV/Å unless a doubt says otherwise, by our optimiser, in which a learned potential only chooses the next point. Each energy is then a single point from a fresh start, with its total moment held at a whole number. Where a closed shell on a slab had orbitals that polarise easily, or a narrow gap, a start with opposed moments was tried too, and a triplet if that won, if the gap was narrow or, in r²SCAN+rVV10, if one atom had filled and empty levels close together. A molecule with a small gap was tried at other total moments. Other methods began from r²SCAN+rVV10's moments, and on a slab kept an open shell's total. The lowest state is given, and that search can miss a lower one. The values in HSE06-D3(BJ), rev-vdW-DF2 and RPBE are such single points on r²SCAN+rVV10's structures, and not those methods' own minima or saddles. RPBE has no dispersion term, so can put a state that dispersion binds, as it does a large adsorbed molecule, far too high. Short launches in RPBE start each run, seed its spins, and print the charges of r²SCAN+rVV10's orbitals, which they then hold still. Their energies and forces, of which VASP can warn, aren't used. HSE06's exact exchange is on VASP's coarser grid (PRECFOCK = Fast), which by an estimate puts about 1% of such cases off by 0.02 to 0.05 eV, or over 10% of a small value.", "search": "Paths were searched with the potential PET-MAD (PET-MAD-S 1.6, learned from r²SCAN without spin), with D3(BJ) added. From 1 choice of reacting atoms it relaxed 179 poses with the bonds half made, tried to climb from 28 of them to saddles, and drove the bonds from 16 other starts, and found 28 paths, repeats included. 6 of the lowest paths were then tried in DFT. The record gives one that runs downhill from the gas if there is one, and otherwise the lowest, preferring those without side reactions. Each saddle has a negative curvature in DFT, and was followed down on both sides. A lower path, or another reaction altogether, may exist. Any barrier between the gas and the path's start wasn't searched for in DFT. Beside those counts, a second search from 34 new starts, with another learned potential, offered DFT two further paths. The lowest product was also sought by a second search, from new starts. Adsorbed forms were then sought again, by 234 relaxations on PET-MAD, this time also keeping those in which a proton passes to a base. DFT relaxed none of the new forms.", "clusters": "A value “on a cluster” is the slab's in HSE06-D3(BJ), plus the named method's less HSE06-D3(BJ)'s on H10ClFN4Si, which is cut from each structure around the reacting atoms, with H on its 5 cut bonds. A gas is its own cluster. Those runs are PySCF's, all-electron and scalar-relativistic (X2C), with density fitting and no counterpoise correction. The functionals are in x2c-TZVPPall with added diffuse functions, and the VV10 and rVV10 terms are evaluated on densities that were converged without them. CCSD(T) is on restricted Hartree–Fock orbitals in x2c-TZVPPall, with a frozen core, and without the empty natural orbitals that MP2 and HSE06 hardly fill. MP2 adds those orbitals and the step to x2c-QZVPPall with diffuse functions, without extrapolating. Whatever the cluster leaves out, such as most of a molecule's binding by dispersion, stays the hybrid's. As a test of the cut, the change from r²SCAN+rVV10 to HSE06-D3(BJ) in the reaction energy differs by 0.08 eV between cluster and slab, or 12% of that value. In six steps of deposition, ωB97M-V's values on a cluster lay a mean 0.07 eV (6%) from its values on the whole slab in our DFT code, mostly binding more, and 0.19 eV (25%) for one adsorption.", "zero_point_terms": "They are harmonic, from the vibrations of 12 atoms at and around the reacting bonds, with all the others held. DFT's are from central differences of 0.03 Å, which soften the turning of an X–H, so that a free H₂'s or HF's reads up to about 200i cm⁻¹. "}, "known_errors": ["Where 17 saddles from the same search were set against experiments, mostly for small molecules on silicon and metals, r²SCAN+rVV10's energy from the gas was off by 0.38 eV on average (70% of their mean size), and too low in 16. Against seven measured activation energies of eliminations from silanes, halodisilanes and germanes in the gas, r²SCAN+rVV10 with zero-point terms was off by 0.18 eV on average (8%), and missed our mark on the changes between like reactions (0.28 eV off, or about 100% of their mean size). On those molecules ωB97M-V (7%) and CCSD(T) (5%) met our marks. The highest step of one atom's removal didn't predict the measured activation energies of eight whole etches of Si and SiO₂, and missed our mark. Three of those, all by halogens or their atoms, had a stage for which no path to a stable product was found, and the other five were off by 0.8 eV on average (about 80%). These checks, and any counts of repeated searches, are from calculations in our DFT code, another code. The quickest 26 of 28 steps that were searched afresh in both codes had the same sort of outcome, though in one a search found only a part of the path. Their r²SCAN+rVV10 barriers and other energies differed by a mean 0.018 eV (under 2%), and by at most 0.05 eV but for two reaction energies (0.13 and 0.28 eV), whose searches probably found different products. The other 2 weren't compared.", "In a random 44 steps with a whole barrier, a harder search from another seed moved that by a mean 0.04 eV (3%), and lowered no highest saddle by over 0.05 eV, but in two it found only a barrier 0.3 or 0.5 eV (5 or 48%) higher. Of eight with a partial or stray path, it lowered one by 1.05 eV (75% of those barriers' mean). Of 11 with no barrier, it gave a saddle in one. ", "Energies are electronic ones, extrapolated to no smearing, with no zero-point, thermal or entropy terms and no spin–orbit coupling. They hold for this slab and coverage, and the slab's size wasn't varied for this case.", "A lower adsorbed form may still lie nearby. "], "doubts": ["Some of these results are doubtful; see the notes after them."], "reacting_bonds": {"mechanism_searched": "The reacting Si atom gains F, and the Cl atom from which it parts gains H. The proton goes by way of NH₃, which takes it and gives up one of its own.", "site_and_mechanism": "by a relay", "bonds_to_form": ["Si85–F142", "N144–H143", "Cl133–H145"], "bonds_to_break": ["F142–H143", "N144–H145", "Si85–Cl133"]}, "outcome": "One saddle was found on the path. After that the new bonds are made, but what leaves had to be dragged off, and fell back when it was let go, so the path's end is no minimum. The step's largest rise is from intermediate 1 to the products apart.", "values": [{"quantity": "barrier, for a later part of the step", "definition": "The energy of the saddle less that of the adsorbed complex. The path itself starts 0.91 eV above the latter, and no barrier between those two was calculated.", "eV": {"r²SCAN+rVV10": 0.94, "CCSD(T) on a cluster": 0.95, "HSE06-D3(BJ)": 1.0, "rev-vdW-DF2": 0.88, "RPBE": 1.16, "ωB97M-V on a cluster": 0.89}, "agreement": "The slab's 3 methods with dispersion span 0.12 eV, or 13% of r²SCAN+rVV10's value.", "zero_point_term_to_add_eV": {"r²SCAN+rVV10": 0.09}}, {"quantity": "saddle's energy from the gas, for a later part of the step", "definition": "The energy of the saddle less that of the reactants apart. It's negative where the saddle lies below the gas's level.", "eV": {"r²SCAN+rVV10": -0.11, "CCSD(T) on a cluster": 0.24, "HSE06-D3(BJ)": 0.14, "rev-vdW-DF2": -0.05, "RPBE": 0.94, "ωB97M-V on a cluster": 0.11}, "agreement": "The slab's 3 methods with dispersion disagree on the sign, and span 0.25 eV, or 227% of r²SCAN+rVV10's value. RPBE, without dispersion, has the opposite sign to r²SCAN+rVV10. CCSD(T) on a cluster has the opposite sign to r²SCAN+rVV10. ωB97M-V on a cluster has the opposite sign to r²SCAN+rVV10.", "zero_point_term_to_add_eV": {"r²SCAN+rVV10": 0.24}}, {"quantity": "largest rise", "definition": "Each method's own largest rise from one state to a later one, between the reactants and the products, among the states that it calculated. In r²SCAN+rVV10 it's from intermediate 1 to the products apart.", "eV": {"r²SCAN+rVV10": 1.02, "CCSD(T) on a cluster": 0.95, "HSE06-D3(BJ)": 1.0, "rev-vdW-DF2": 0.92, "RPBE": 1.16, "ωB97M-V on a cluster": 0.89}, "agreement": "The slab's 3 methods with dispersion span 0.10 eV, or 10% of r²SCAN+rVV10's value.", "zero_point_term_to_add_eV": {"r²SCAN+rVV10": -0.18}}, {"quantity": "adsorption energy", "definition": "The energy of the adsorbed complex less that of the reactants apart. It's negative where the gas binds, before it reacts. Only places near the reacting sites were searched.", "eV": {"r²SCAN+rVV10": -1.05, "CCSD(T) on a cluster": -0.72, "HSE06-D3(BJ)": -0.86, "rev-vdW-DF2": -0.93, "RPBE": -0.22, "ωB97M-V on a cluster": -0.79}, "agreement": "The slab's 3 methods with dispersion agree on the sign, and span 0.19 eV, or 18% of r²SCAN+rVV10's value. RPBE, without dispersion, has the same sign as r²SCAN+rVV10.", "zero_point_term_to_add_eV": {"r²SCAN+rVV10": 0.15}}, {"quantity": "reaction energy", "definition": "The energy of the products apart less that of the reactants apart. It's negative where the step releases energy. The surface after was relaxed from this path's end, and may not be in its lowest form.", "eV": {"r²SCAN+rVV10": -0.63, "CCSD(T) on a cluster": -0.56, "HSE06-D3(BJ)": -0.46, "rev-vdW-DF2": -0.54, "RPBE": -0.74, "ωB97M-V on a cluster": -0.53}, "agreement": "The slab's 3 methods with dispersion agree on the sign, and span 0.17 eV, or 27% of r²SCAN+rVV10's value. RPBE, without dispersion, has the same sign as r²SCAN+rVV10.", "zero_point_term_to_add_eV": {"r²SCAN+rVV10": -0.03}}], "notes": ["Where two minima follow each other on the path, the saddle between them wasn't located. They can differ in conformation or in bonding.", "A separate search over sites and conformers found no product of this equation alone that lies more than 0.05 eV below this path's.", "No rate is given, since the barrier or the vibrations that were calculated don't support one."], "states": {"about": "All of these are r²SCAN+rVV10's, unless a key names another method. An atom's number is its place in the cell, and a bonded neighbour is any atom within about 1.3 times the sum of the covalent radii, which at a saddle can be a mere contact. Energies count from the surface before the step, with any arriving gas far away. An imaginary wavenumber is from DFT's curvature along a direction that the optimiser's model gave, so its size is roughly a lower limit. Stiff vibrations are the harmonic ones above 1300 cm⁻¹, of the atoms around the reacting bonds alone. A slab's gap and edges are those of the whole thin slab at its k-points, surface states and underside included, so they aren't the material's own. Where a molecule has no bound empty level, its LUMO is a state of its box. The dipole is the whole cell's, and is positive where its positive end is on top. Bader's charges are from VASP's smooth valence density, in basins that critic2 found, and in tests lay up to 0.23 e from those of our DFT code (about 6% of Si's, and 10% of H's). ", "in_order": [{"state": "the surface before the step", "is": "a minimum", "lengths_Å": {"Si85–Cl133": 2.07}, "stiff_vibrations_per_cm": [3522], "bonded_neighbours_Å": {"Si85": "N99 1.69, N94 1.71, N79 1.73, Cl133 2.07", "Cl133": "Si85 2.07"}, "bader_charges_e": {"Si85": 3.06, "Cl133": -0.76}, "gap_eV": {"r²SCAN+rVV10": 4.57, "HSE06-D3(BJ)": 4.97}, "band_edges_from_the_vacuum_eV": {"r²SCAN+rVV10": {"highest_filled": -6.42, "lowest_empty": -1.85}, "HSE06-D3(BJ)": {"highest_filled": -7.06, "lowest_empty": -2.09}}, "dipole_e_Å": -1.08}, {"state": "the first arriving gas", "is": "a molecule of HF", "lengths_Å": {"F142–H143": 0.92}, "stiff_vibrations_per_cm": [4055], "bonded_neighbours_Å": {"F142": "H143 0.92", "H143": "F142 0.92"}, "bader_charges_e": {"F142": -0.77, "H143": 0.77}, "homo_lumo_gap_eV": {"r²SCAN+rVV10": 9.72, "HSE06-D3(BJ)": 10.73}}, {"state": "the second arriving gas", "is": "a molecule of NH₃", "lengths_Å": {"N144–H145": 1.01}, "stiff_vibrations_per_cm": [1663, 1665, 3449, 3570, 3574], "bonded_neighbours_Å": {"N144": "H146 1.01, H145 1.01, H147 1.01", "H145": "N144 1.01"}, "bader_charges_e": {"N144": -1.23, "H145": 0.41}, "homo_lumo_gap_eV": {"r²SCAN+rVV10": 6.21, "HSE06-D3(BJ)": 6.75}}, {"state": "the adsorbed complex", "is": "a minimum off the path, the lowest that was found with the gas whole, which may lie at another site", "energy_eV": -1.05, "lengths_Å": {"N144–H143": 1.42, "F142–H143": 1.04, "N144–H145": 1.01, "F142–H124": 1.99, "F142–H127": 1.99}, "stiff_vibrations_per_cm": [1651, 1655, 2033, 3447, 3532, 3568, 3571], "bonded_neighbours_Å": {"H124": "N100 1.02", "H127": "N103 1.02", "F142": "H143 1.04", "H143": "F142 1.04", "N144": "H146 1.01, H147 1.01, H145 1.01", "H145": "N144 1.01"}, "bader_charges_e": {"H124": 0.5, "H127": 0.51, "F142": -0.82, "H143": 0.7, "N144": -1.26, "H145": 0.46, "sum over the atoms from the gas": 0.02}, "gap_eV": {"r²SCAN+rVV10": 4.6, "HSE06-D3(BJ)": 4.97}, "dipole_e_Å": -0.29}, {"state": "the path's start", "is": "a minimum", "energy_eV": -0.14, "lengths_Å": {"Si85–F142": 1.88, "N144–H143": 1.1, "Cl133–H145": 3.21, "F142–H143": 1.38, "N144–H145": 1.02, "Si85–Cl133": 2.24}}, {"state": "the saddle", "is": "a saddle", "energy_eV": -0.11, "lengths_Å": {"Si85–F142": 1.74, "N144–H143": 1.06, "Cl133–H145": 2.94, "F142–H143": 1.5, "N144–H145": 1.02, "Si85–Cl133": 2.51}, "angles_deg": {"H143–F142–Si85": 118, "Cl133–Si85–F142": 71, "F142–H143–N144": 175, "H145–N144–H143": 108, "N144–H145–Cl133": 91, "Si85–Cl133–H145": 99}, "bonded_neighbours_Å": {"Si85": "N99 1.71, N94 1.75, N79 1.82, F142 1.74, Cl133 2.51", "Cl133": "Si85 2.51", "F142": "Si85 1.74", "H143": "N144 1.06", "N144": "H147 1.02, H145 1.02, H146 1.03, H143 1.06", "H145": "N144 1.02"}, "bader_charges_e": {"Si85": 3.06, "Cl133": -0.72, "F142": -0.86, "H143": 0.62, "N144": -1.29, "H145": 0.51}, "gap_eV": {"r²SCAN+rVV10": 4.35, "HSE06-D3(BJ)": 4.84}, "dipole_e_Å": -0.09}, {"state": "intermediate 1", "is": "a minimum", "energy_eV": -1.65, "lengths_Å": {"Si85–F142": 1.59, "N144–H143": 1.02, "Cl133–H145": 1.67, "F142–H143": 2.48, "N144–H145": 1.18, "Si85–Cl133": 4.38}, "bonded_neighbours_Å": {"Si85": "F142 1.59, N99 1.68, N79 1.71, N94 1.71", "Cl133": "H145 1.67", "F142": "Si85 1.59", "H143": "N144 1.02", "N144": "H147 1.02, H143 1.02, H146 1.02, H145 1.18", "H145": "N144 1.18, Cl133 1.67"}, "bader_charges_e": {"Si85": 3.15, "Cl133": -0.71, "F142": -0.86, "H143": 0.5, "N144": -1.27, "H145": 0.52}, "gap_eV": {"r²SCAN+rVV10": 4.59, "HSE06-D3(BJ)": 4.97}, "dipole_e_Å": -0.76}, {"state": "the path's end", "is": "no minimum, but the point to which the atoms were dragged", "energy_eV": -1.51, "lengths_Å": {"Si85–F142": 1.59, "N144–H143": 1.01, "Cl133–H145": 1.49, "F142–H143": 3.34, "N144–H145": 1.37, "Si85–Cl133": 4.81}}, {"state": "the surface after the step", "is": "a minimum", "lengths_Å": {"Si85–F142": 1.6}, "stiff_vibrations_per_cm": [3520], "bonded_neighbours_Å": {"Si85": "F142 1.60, N99 1.69, N94 1.71, N79 1.72", "F142": "Si85 1.60"}, "bader_charges_e": {"Si85": 3.16, "F142": -0.86}, "gap_eV": {"r²SCAN+rVV10": 4.6, "HSE06-D3(BJ)": 4.97}, "band_edges_from_the_vacuum_eV": {"r²SCAN+rVV10": {"highest_filled": -6.41, "lowest_empty": -1.82}, "HSE06-D3(BJ)": {"highest_filled": -7.06, "lowest_empty": -2.09}}, "dipole_e_Å": -1.08}, {"state": "the first leaving gas", "is": "a molecule of HCl", "lengths_Å": {"Cl133–H145": 1.28}, "stiff_vibrations_per_cm": [2972], "bonded_neighbours_Å": {"Cl133": "H145 1.28", "H145": "Cl133 1.28"}, "bader_charges_e": {"Cl133": -0.3, "H145": 0.3}, "homo_lumo_gap_eV": {"r²SCAN+rVV10": 7.8, "HSE06-D3(BJ)": 8.31}}, {"state": "the second leaving gas", "is": "a molecule of NH₃", "lengths_Å": {"N144–H143": 1.01}, "stiff_vibrations_per_cm": [1664, 1665, 3449, 3570, 3573], "bonded_neighbours_Å": {"H143": "N144 1.01", "N144": "H146 1.01, H147 1.01, H143 1.01"}, "bader_charges_e": {"H143": 0.41, "N144": -1.22}, "homo_lumo_gap_eV": {"r²SCAN+rVV10": 6.21, "HSE06-D3(BJ)": 6.75}}]}, "structures": {"about": "Positions in Å of the reacting groups and the atoms that hold them, with the vacuum along +z. The minima and saddles are r²SCAN+rVV10's. The slab is periodic in its plane, so two bonded atoms may be printed a cell apart.", "the path's start": "N79 1.96 1.41 11.66; Si85 1.49 2.20 13.26; N94 2.21 3.79 13.18; N99 -0.17 2.37 12.89; Cl133 2.86 1.07 14.63; F142 0.79 2.48 14.99; H143 1.59 3.06 15.95; N144 2.25 3.56 16.68; H145 2.69 2.87 17.28; H146 2.98 4.04 16.13; H147 1.73 4.24 17.22", "the saddle": "N79 1.96 1.40 11.66; Si85 1.48 2.18 13.23; N94 2.22 3.76 13.19; N99 -0.17 2.44 12.85; Cl133 3.14 1.00 14.70; F142 0.89 2.16 14.87; H143 1.71 2.85 15.93; N144 2.35 3.35 16.61; H145 2.88 2.64 17.12; H146 3.00 3.92 16.04; H147 1.83 3.95 17.24", "the surface after the step": "N79 1.99 1.39 11.52; Si85 1.55 2.21 12.96; N94 2.19 3.79 13.09; N99 -0.13 2.37 12.92; F142 2.05 1.40 14.24"}, "notes_on_the_results": {"doubts": ["The crystal's own narrow channels run straight through the slab, to its held back. Its lowest empty level lies at its back.", "The path's start lies 0.91 eV above the adsorbed complex. No path up to it was converged, so a higher saddle may lie there.", "At the path's start F142–H143 parted already. No saddle was located for that, and one may lie higher."]}, "run_times": ["search for the step's paths with the learned potential PET-MAD and D3(BJ) (147 atoms): 6,344 s on 16 vCPUs (AMD EPYC).", "starts for a second search with the learned potential PET-MAD and D3(BJ) (147 atoms): 532 s on 8 vCPUs (AMD EPYC).", "searches for saddles and their ends with a learned potential, and not DFT (147 atoms): 117 s on one shared H100.", "single points on a second search's paths with the learned potential PET-MAD and D3(BJ) (147 atoms): 211 s on 4 vCPUs (AMD EPYC).", "search for the lowest product with the learned potential PET-MAD and D3(BJ), 2 runs (143 to 147 atoms): 227 to 372 s each on 16 vCPUs (AMD EPYC, Intel Xeon).", "first guesses at the step's saddles with the learned potential PET-MAD and D3(BJ) (143 atoms): 495 s on 16 vCPUs (AMD EPYC).", "relaxations with a learned potential, and not DFT (141 atoms): 21 s on one shared H100.", "checks of the proposed structures with the learned potential PET-MAD and D3(BJ) (143 atoms): 55 s on 8 vCPUs (AMD EPYC).", "search for adsorbed complexes with the learned potential PET-MAD and D3(BJ), 2 runs (147 atoms): 770 to 1,116 s each on 16 vCPUs (AMD EPYC, Intel Xeon).", "single points of a molecule or a capped cluster in HSE06-D3(BJ), ωB97M-V, r²SCAN+rVV10, in a triple-zeta basis, in PySCF, 9 runs (2 to 17 atoms): 6 to 104 s each on 8 vCPUs (AMD EPYC, Intel Xeon).", "CCSD(T) of a molecule or a capped cluster in a triple-zeta basis, with MP2 in a quadruple-zeta one, in PySCF, 6 runs (2 to 11 atoms): 5 to 59 s each on 8 vCPUs (AMD EPYC, Intel Xeon).", "CCSD(T) of a molecule or a capped cluster in a triple-zeta basis, with MP2 in a quadruple-zeta one, in PySCF, 3 runs (17 atoms): 256 to 306 s each on 16 vCPUs (AMD EPYC)."]}